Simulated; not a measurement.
{"formula": "Rb2AgBr2Cl2", "space_group": "Pmm2", "property": "refractive index and optical absorption", "method": {"name": "r²SCAN+rVV10 by independent particles, moved to HSE06's gap, without excitons, local fields, phonons or spin–orbit coupling", "program": "dft", "known_error": "We have no test on magnets, and in our tests on 54 other crystals with direct gaps over 1.2 eV, it missed the refractive index measured below the gap by 3% on average."}, "notes": ["The onsets share the error of HSE06's gap. We have no test on such magnets, and in our tests on 44 magnetic insulators of 3d metals HSE06 missed the measured gap by 0.7 eV on average.", "The remaining notes are on the crystal's structure and ground state.", "Without a U, the gap in r²SCAN+rVV10 of a compound with moments on an open d shell can be several times too narrow.", "r²SCAN+rVV10 can choose the wrong magnetic order, or give one to a crystal that really has none."], "caution": "Some of these results are doubtful; see the notes after them.", "values": {"refractive_index_at_long_wavelengths": 2.04, "electronic_permittivity": 4.18, "refractive_index_at_589_nm": 1.62, "refractive_index_at_589_nm_by_polarisation": {"along a": 1.61, "along b": 1.53, "along c": 1.73}, "birefringence_at_long_wavelengths": 0.678, "birefringence_at_589_nm": 0.201, "abbe_number": null, "onset_of_direct_absorption_at_1_per_μm_eV": 1.48, "onset_above_band_gap_eV": 0.05, "onset_of_direct_absorption_at_10_per_μm_eV": 1.48, "direct_absorption_at_589_nm_per_μm": 0, "efficiency_of_an_ideal_solar_cell_0.5_μm_thick_by_direct_absorption_percent": 19.5}, "structure": {"cell": {"a": 4.252, "b": 7.535, "c": 7.539}, "sites": [["Rb", "1a", 0, 0, 0], ["Rb", "1b", 0, 0.5, 0.4571], ["Ag", "1c", 0.5, 0, 0.4834], ["Br", "2h", 0.5, 0.2415, 0.7228], ["Cl", "2h", 0.5, 0.2301, 0.2513]], "relaxed_in": "r²SCAN+rVV10", "starting_structure": "a calculated one from the Open Quantum Materials Database"}, "ground_state": {"method": "r²SCAN+rVV10", "program": "dft", "energy_above_hull_meV_per_atom": 50, "magnetic_order": "antiferromagnetic"}, "notes_on_the_results": {"notes": ["Every transition is moved up by 0.87 eV, which makes the least direct gap 1.48 eV, as in HSE06. The band gap in HSE06 is 1.43 eV, and without phonons nothing is absorbed between the two.", "The transition across r²SCAN+rVV10's least direct gap is forbidden or nearly so: its Kane energy 2|p|²/m is under 0.01 eV. The first transition at that point whose mean Kane energy is 1 eV or more lies 2.45 eV higher. But absorption is strong just above that gap, so the transition across the least direct gap doesn't describe the edge.", "Up to 8 eV, the mean ε₂, smoothed by 0.1 eV, has peaks of 2.3 at 2.9 eV, 3.9 at 4.0 eV and 1.4 at 6.9 eV.", "The mean index rises by 0.5632 from 656 to 486 nm, for an Abbe number of 1.1, which doesn't count, since the crystal absorbs at or near those wavelengths.", "Sunlight (AM1.5G) offers 31.7 mA/cm² above the band gap of 1.43 eV, of which a film 500 nm thick on a mirror, with no reflection at its front, absorbs 19.0. With only the radiative loss of a perfect absorber with that gap, a film's efficiency would be 19.5%. That is as uncertain as the absorption near the edge.", "The shift exceeds the gap that it corrects, so the strength of the absorption near the edge is uncertain. Where that absorption is strong, the index is uncertain too, even at long wavelengths. In a magnet one shift for all transitions is crude, and those within an ion's own shell, which colour many such crystals, are missing."]}, "run_times": {"this_property": ["HSE06 single point with band energies (14 atoms, 3×3×3 k-mesh, bands at 5 k-points, spin-polarised): 78 s on 16 vCPUs (Intel Xeon).", "r²SCAN+rVV10 single point with independent-particle optics (14 atoms, 96 k-points, 48-point k-mesh for the optics, 148 bands, k·p interpolation between the k-points, spin-polarised): 56 s on 16 vCPUs (Intel Xeon).", "r²SCAN+rVV10 single point with independent-particle optics (14 atoms, 96 k-points, 1 k-point for the optics, 24 empty bands, spin-polarised): 38 s on 16 vCPUs (Intel Xeon).", "Together these used 46 vCPU-minutes."]}}